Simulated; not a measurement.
{"formula": "Ti3Nb2Ge4", "space_group": "Pnma", "property": "relaxed structure and formation energy", "method": {"name": "r²SCAN", "program": "dft", "known_error": "On alloys and other crystals with few anions or none in our tests, it missed measured formation enthalpies by 0.05 eV per atom and volumes by 1.5% on average. Its competing phases and elements may have used any of our builds. Put on one zero, their energies agreed within 0.13 meV per atom in nine of ten, but about one magnetic run in fifty ended in another state."}, "notes": ["A learned potential took the relaxation's first steps, and DFT finished it. No distortion of lower symmetry was looked for, except any that an order of spins or orbitals brings, so the crystal may be unstable against one.", "The hull is built from a list of measured and predicted phases of these elements, in the same method. Most of those were relaxed by a learned potential and then loosely by DFT, which in a few left the potential's cell as it was.", "In our tests the cohesive energies of 22 transition metals missed by 0.4 eV per atom on average, and a compound carries its elements' errors in proportion.", "The states at the Fermi level are averaged over about 0.1 eV.", "A label such as Ti1 counts that element's sites, in the structure's order.", "The formation energy is relative to ω-Ti (lower in r²SCAN than its usual form), bcc Nb and diamond Ge.", "Our list of phases has no other structure of this formula, so none was compared."], "structure": {"cell": {"a": 6.635, "b": 12.9, "c": 6.736}, "sites": [["Ti", "4c", 0.1712, 0.25, 0.0053], ["Ti", "8d", 0.1554, 0.6244, 0.8329], ["Nb", "8d", 0.0176, 0.0923, 0.6762], ["Ge", "4c", 0.0422, 0.25, 0.3853], ["Ge", "4c", 0.3129, 0.25, 0.6485], ["Ge", "8d", 0.1863, 0.0394, 0.0379]], "relaxed_in": "r²SCAN", "before_relaxation": {"source": "a guess, made by putting other elements into another crystal's structure, and relaxing or resizing it with learned potentials", "space_group": "Pnma", "cell": {"a": 6.651, "b": 12.877, "c": 6.733}, "sites": [["Ti", "4c", 0.1699, 0.25, 0.0041], ["Ti", "8d", 0.1548, 0.6248, 0.8337], ["Nb", "8d", 0.0136, 0.0908, 0.6747], ["Ge", "4c", 0.042, 0.25, 0.3868], ["Ge", "4c", 0.3131, 0.25, 0.6497], ["Ge", "8d", 0.1856, 0.0402, 0.0388]]}}, "values": {"formation_energy_eV_per_atom": -0.669, "energy_above_hull_meV_per_atom": 0, "cohesive_energy_eV_per_atom": 5.38, "band_gap_eV": 0.0, "states_at_fermi_level_per_eV_per_atom": 0.28, "unenhanced_sommerfeld_coefficient_mJ_per_K2_per_mol_of_atoms": 0.66, "density_g_per_cm3": 7.14, "volume_Å3_per_atom": 16.02, "magnetic_order": "none", "dimensions_of_bonding": 3, "is_polar": false, "nearest_neighbours_Å": {"Ti–Ge": 2.5, "Ge–Ge": 2.52, "Nb–Ge": 2.72}, "neighbours": {"Ti1": "6 Ge at 2.57 to 2.73 Å, 4 Ti (2 at 2.92 and 2 at 2.97 Å) and 4 Nb (2 at 3.18 and 2 at 3.30 Å)", "Ti2": "6 Ge at 2.50 to 2.68 Å, 3 Ti (1 at 2.92, 1 at 2.97 and 1 at 3.24 Å) and 2 Nb at 3.13 and 3.20 Å", "Nb": "7 Ge at 2.72 to 2.90 Å, 4 Ti at 3.13 to 3.30 Å and 3 Nb (1 at 3.37 and 2 at 3.46 Å)", "Ge1": "1 Ge at 2.52 Å, 6 Ti at 2.55 to 2.70 Å and 2 Nb at 2.83 Å", "Ge2": "1 Ge at 2.52 Å, 4 Ti (1 at 2.58, 1 at 2.59 and 2 at 2.68 Å) and 4 Nb (2 at 2.72 and 2 at 2.83 Å)", "Ge3": "4 Ti at 2.50 to 2.73 Å, 4 Nb at 2.72 to 2.90 Å and 1 Ge at 2.72 Å"}, "lowest_mixture_of_other_formulas": [{"formula": "Ti4NbGe4", "space_group": "Pnma", "share_of_atoms": 0.75, "formation_energy_eV_per_atom": -0.708, "structure_is_by_analogy": true}, {"formula": "Nb5Ge3", "space_group": "I4/mcm", "share_of_atoms": 0.191, "formation_energy_eV_per_atom": -0.555, "structure_is_from": "Alexandria"}, {"formula": "NbGe2", "space_group": "P6_222", "share_of_atoms": 0.059, "formation_energy_eV_per_atom": -0.329, "structure_is_from": "the Materials Project"}], "energy_above_that_mixture_meV_per_atom": -13}, "notes_on_the_results": {"notes": ["The relaxed crystal is itself among the listed phases, one built by analogy with a form of Tb₂Ti₃Ge₄.", "No lower state came from starting with parallel spins."]}, "run_times": {"relaxation_and_ground_state": ["The learned potential PET-MAD, first guess at the structure, which DFT may not use (36 atoms): 17 s on 4 vCPUs (AMD EPYC).", "r²SCAN single point, 5 runs (36 atoms): from 25 s to 47 s (both of those: 64 k-points, spin-polarised, light settings) on 16 vCPUs (Intel Xeon), summing to 2.8 min.", "r²SCAN relaxation (36 atoms, 64 k-points, 6 steps): 52 s on 16 vCPUs (Intel Xeon).", "r²SCAN single point with band energies (36 atoms, 72 k-points, bands at 107 k-points): 72 s on 16 vCPUs (Intel Xeon).", "Together these used 80 vCPU-minutes."]}}